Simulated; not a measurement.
{"formula": "MgHgCd2S4", "space_group": "I-42m", "property": "point defect", "of": {"defect": "Al on Mg's site"}, "method": {"name": "HSE06 supercell at one k-point, with the atoms held where r²SCAN+rVV10 left them after a search in PBEsol, and corrected for its size", "program": "VASP 6.6.1, with our DFT code for the band gap and the permittivities, and pydefect 0.10.1 for the correction", "known_error": "Twenty donors' levels were 0.13 eV from measured ones on average, but the eight deeper than 0.1 eV were 0.3 off and the worst 1.2."}, "notes": ["Charges from +1 to −1 were calculated, in a supercell of 48 atoms whose images lie 10.9 Å apart. There, at one mean-value k-point, away from Γ, VASP relaxed eight defect structures with PBEsol, and then, with r²SCAN+rVV10, the best at each charge that the defect held. A relaxation stops, often at its first step in the second functional, once it is predicted to gain under 4 meV more in the first or 8 meV in the second, and that gain is counted. One that runs out of steps may have up to 50 meV left. The size correction (after Kumagai and Oba) uses a static permittivity of 9.7 to 10.7 by axis.", "Only the nearest neighbours are listed, so longer bonds may be left out.", "A shallow level's depth isn't the hybrid's own, since the model takes its mass and permittivity from the study in r²SCAN.", "The remaining notes are on the crystal's structure and ground state.", "The gap in r²SCAN+rVV10 is typically 20 to 30% too narrow, by our tests."], "caution": "Some of these results are doubtful; see the notes after them.", "values": {"host_band_gap_eV": 2.21, "stable_charges": [1, 0], "transition_levels": [{"charges": "+1/0", "above_valence_band_eV": 2.19, "below_conduction_band_eV": 0.03, "kind": "shallow donor"}]}, "structure": {"cell": {"a": 5.8, "c": 11.644}, "sites": [["Mg", "2a", 0, 0, 0], ["Hg", "2b", 0, 0, 0.5], ["Cd", "4d", 0, 0.5, 0.25], ["S", "8i", 0.2409, 0.2409, 0.1227]], "relaxed_in": "r²SCAN+rVV10", "starting_structure": "a calculated one from the Alexandria database"}, "ground_state": {"method": "r²SCAN+rVV10", "program": "our DFT code", "energy_above_hull_meV_per_atom": 29, "magnetic_order": "none"}, "notes_on_the_results": {"notes": ["VASP then ran HSE06 on two of the defect's structures and on the perfect cell, with the atoms held. Those are the states that were stable in r²SCAN or might become so, and the hybrid hasn't tested any other charge. The valence-band top is the perfect cell's highest level, moved by r²SCAN's step from its k-point to the true top, and the gap of 2.2 eV is HSE06's by our DFT code. These values leave out spin–orbit coupling, which hardly changes the ground state's gap.", "As the Fermi level rises through the gap, the defect's charge goes from +1 to 0. (+1/0) is shallow: no deeper state of its electron was found, and a hydrogen-like model with a calculated band mass of 0.19 free-electron masses binds it by roughly 0.026 eV. No negative state was found to be stable in the gap.", "Counting from the valence-band top, the study from r²SCAN+rVV10's energies, in the same gap, has (+1/0) shallow, about 0.026 eV from the conduction-band bottom by a hydrogen-like model.", "At a charge of +1, it has 4 S at 2.27 Å, where Mg had 4 S at 2.44 Å.", "In HSE06 some of the charge is in a band at a charge of 0, so that state is left out.", "At a charge of −1 the extra electrons spread widely from each of the search's usual starting structures that settled in PBEsol, whose conduction band lies too low. So three distorted starting structures were relaxed again at a k-point where that band lies 0.58 eV higher. The lowest structure that kept those electrons localised was relaxed in r²SCAN+rVV10 at the usual k-point, and kept them there too.", "These further numbers aren't settled. A state at a charge of 0 isn't counted, since some of the charge is in a band. If it is counted, then by HSE06's own states, at +1 and 0, (+1/0) lies 0.58 eV inside the conduction band. The energy of so spread an electron depends on the cell. At its one k-point, the perfect crystal's lowest empty level lies 0.97 eV above the conduction-band bottom, and the electron gains up to 0.11 eV by exchange with itself."]}, "run_times": {"this_property": ["Our DFT code, r²SCAN single point, 2 runs (8 atoms): 6 s (75 k-points) and 14 s (200 k-points) on 4 vCPUs (Intel Xeon 6975P-C).", "Our DFT code, r²SCAN single point with band energies, 3 runs (8 atoms): from 8 s (75 k-points, bands at 3 k-points) to 12 s (75 k-points, bands at 49 k-points) on 4 vCPUs, summing to 30 s.", "Our DFT code, HSE06 single point (8 atoms, 75 k-points): 26 s on 16 vCPUs (AMD EPYC).", "Our DFT code, r²SCAN DFPT Γ-point phonons, permittivity and Born charges with their ground state (8 atoms, 75 k-points, further k-points of its own for the field's response): 33 s on 16 vCPUs (AMD EPYC).", "pydefect, finite-size charge corrections, 13 runs: 2 to 4 s each on 4 vCPUs (AMD EPYC), summing to 32 s.", "Its runs, timed or not, include those on the perfect crystal, and the semilocal search for the defect's structures."]}}